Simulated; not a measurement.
{"formula": "RhPd12Pt3", "space_group": "P4/mmm", "property": "plasma frequency and Fermi velocity", "method": {"name": "r²SCAN", "program": "The DFT code and BoltzTraP2 26.3.1", "known_error": "In our tests on 28 metals, its plasma frequencies missed the measured ones by 13% in the median and were mostly too high, most of all in the magnets Fe and FeSn, at 1.7 and 2.6 times the measured."}, "notes": ["These are the figures of the magnetic order that is given, and can change much with that order.", "The remaining notes are on the crystal's structure and ground state.", "The magnetic orders were compared without spin–orbit coupling, which is strong on Rh, and can change which is lowest.", "r²SCAN can give a metal moments that are too large, or that the real one lacks, and can choose the wrong order."], "caution": "Some of these results are doubtful; see the notes after them.", "structure": {"cell": {"a": 3.908, "c": 15.662}, "sites": [["Rh", "1a", 0, 0, 0], ["Pd", "1c", 0.5, 0.5, 0], ["Pd", "1d", 0.5, 0.5, 0.5], ["Pd", "2h", 0.5, 0.5, 0.2484], ["Pd", "4i", 0, 0.5, 0.1229], ["Pd", "4i", 0, 0.5, 0.3748], ["Pt", "1b", 0, 0, 0.5], ["Pt", "2g", 0, 0, 0.2498]], "relaxed_in": "r²SCAN", "starting_structure": "a calculated one from the Alexandria database"}, "values": {"plasma_frequency_eV": null, "rms_fermi_velocity_1e5_m_per_s": null, "resistivity_times_mean_free_path_1e-16_ohm_m2": null, "spin_polarisation_of_current_percent": null}, "ground_state": {"method": "r²SCAN", "program": "dft", "energy_above_hull_meV_per_atom": 22, "magnetic_order": "ferromagnetic"}, "notes_on_the_results": {"notes": ["The sums over the Fermi surface are at 300 K, without spin–orbit coupling. The plasma frequency is Drude's, unscreened. All electrons are taken to have one mean free path λ, which isn't calculated. Correlations that make electrons heavier are left out. The figures below failed a check, so they are only a guide, and aren't given as values.", "The plasma frequency is 5.75 eV in the ab plane and 5.12 along c, with a root mean square of 5.55. The root-mean-square velocity is 3.63 × 10⁵ m/s.", "The resistivity times λ is 6.79 × 10⁻¹⁶ Ω m² in the ab plane and 8.75 along c, with a harmonic mean of 7.34.", "The mean plasma frequency is 4.20 eV for the majority spin and 3.63 eV for the minority spin, which add in squares. In these sums the two spins have 0.34 and 1.01 states per eV and atom, with root-mean-square velocities of 5.49 and 2.74 × 10⁵ m/s. With one relaxation time, the current's spin polarisation is 14%, in favour of the majority spin.", "These figures aren't quite converged: between the two densest k-meshes that were used, the lowest, the middle and the highest plasma frequency differ by 0.28, 0.21 and 0.21 eV, and their root mean square by 4%.", "These figures fail our check of the slopes at some points, where the interpolated ones are about 7% too shallow."]}, "run_times": {"this_property": ["r²SCAN single point with band energies, 82 runs (16 atoms, 1,152 k-points, spin-polarised): from 58 s (bands at 252 k-points) to 6.1 min (bands at 244 k-points) on 16 vCPUs, summing to 2.8 h.", "BoltzTraP2, band interpolation and Boltzmann transport, 5 runs (16 atoms): from 17 s (41 bands, 44 irreducible k-points) to 36 s (45 bands, 1,467 irreducible k-points) on 4 vCPUs, summing to 2.0 min.", "BoltzTraP2, band interpolation and Boltzmann transport, 2 runs (16 atoms, 45 bands): 1.9 min (3,900 irreducible k-points) and 9.7 min (10,584 irreducible k-points) on 32 vCPUs (AMD EPYC).", "Together these used 51 vCPU-hours."]}}